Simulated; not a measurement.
{"film": "amorphous In–Zn oxide (In:Zn = 1:2)", "defect": "one added H", "series": "Added H atoms in amorphous In–Zn oxide (In:Zn = 1:2), from site to site", "method": "Plane-wave PAW DFT in our DFT code, at the one k-point (¼, ¼, ¼) and at the film's own fixed lattice. r²SCAN found the structures, with the middle of a smooth cutoff at 330 eV in the searches and then at 540 eV. HSE06, DD-PBE0 and HISS are single points at those structures, at 510 eV. DD-PBE0 has 1/ε∞ = 0.249 of exact exchange, by the film's calculated ε∞, and HISS is a double range-separated hybrid. An even number of electrons was relaxed without spin, and then tested for a lower magnetic state in r²SCAN, but in the hybrids only at saddles with a narrow gap. \"HSE06, relaxed\" is no single point, but has each structure converged again in HSE06. At each charge DFT relaxed starting structures about the site, and for a full shell that stayed there a learned potential proposed more. The lowest form at the site was taken, which needn't be the lowest in the cell. Where hops were searched, it then settled, step by step, into any lower minimum that it reaches with its electrons kept, either over less than 0.2 eV or, if that minimum is no hop away, by a way no higher than its lowest hop. Values are for the settled form unless they say otherwise. H was searched throughout one sphere, of radius 3.5 Å about an O, so its forms lie at different places. At +1 it's a hydroxyl. At −1 it was searched as H⁻ on metal, and separately as a hydroxyl beside two electrons that metals trap within 4.2 Å of the H, and a level takes the lower of those in each method unless it says otherwise. That second search mostly began by drawing two metals together as the O between them made way. It had no learned potential, hops or settling, so how fast its form arises is unknown, and charge 0 wasn't started from it. A hop moves an O or H by over 1.5 Å to another site, or changes what an H is bonded to. It keeps any trapped electrons at every minimum and saddle on its way, and in r²SCAN has a barrier back of at least 0.15 eV. Its barrier is r²SCAN's highest saddle over the start, with no zero-point energy or correction for images. Where it has several, those within 0.1 eV of that one were tested too, and some lower ones, as where its prefactor is large. Its rate adds the waiting time over any of them that lengthens the wait by a quarter or more in some method. An untested one may still be the slowest. A rate is along that one way, and counts no time in any minimum but the start. A hop's end may fall further. A single hop may be undone, so these aren't the activation energies of diffusion. Climbing-image nudged elastic bands (NEBs) ran towards the likeliest neighbouring minima. A saddle was sought at each hump, and any that converged was relaxed down both sides, until saddles, or NEBs with no hump, joined the two ends, or a few rounds had run. The lowest hops found are given, with each sort of end in turn. Rates are from harmonic transition-state theory with quantum modes and no thermal expansion, times Skodje and Truhlar's tunnelling factor for a parabolic barrier. A prefactor is one saddle's rate divided by exp(−barrier/kT), so it includes the zero-point energy, which the barrier leaves out. Every method's rate has r²SCAN's prefactor, in which any other mode within 15 cm⁻¹ of zero counts as 15. The modes are the whole cell's, at the lower cutoff. Structures and charges are r²SCAN's. In, Ga and Zn count as bonded to O within 2.65, 2.35 and 2.5 Å, and to H within 2.45, 2.2 and 2.25. A bond to O is broken or made if it passes that by 0.15 Å on both sides. Coordinates are in Å from the O, the vacant site, the H or the middle of two H.", "film's_making": "The film is modelled by 7 cubic, periodic and stoichiometric cells of 156 atoms, with no surface and no hydrogen of their own. A learned potential cooled each from a melt, at 10 K/ps from 1,900 to 700 K, at no pressure. 1 more of this film's cells was dropped for beginning to crystallise. r²SCAN relaxed the cells to zero pressure, though a cube keeps a shear stress of about 1 GPa, and aged them: it put a vacancy (neutral, and +2) or a proton at each O, or a hydride beside each metal atom, relaxed, undid that and relaxed again, and kept any form that was over 0.04 eV lower with no O–O or metal–metal bond. A wider search can still find lower ones. A sputtered or ALD film isn't made so, and its structure may differ.", "known_errors": "At 34 sites r²SCAN's search was repeated with twice the effort and another seed. Of their 50 lowest barriers, 37 stayed within 0.05 eV. The rest moved by a median of 24%, and three several-fold, mostly as the defect began in another form. At the full cutoff and with opposite finite differences, 12 hops' r²SCAN prefactors moved by 0.08 of a decade (root mean square; 20%), but the harmonic approximation itself wasn't tested. Converged again in cells eight times as large, in r²SCAN at the lower cutoff, 61 barriers moved by 0.10 eV (root mean square; 12% of their mean), and most where the defect rearranges the film widely. Nine more had saddles whose filled level lay over r²SCAN's conduction edge or within 0.3 eV of it, and at least four of those ionised. Even with their electrons kept at the defect, the nine fell by 25% on average (17% in HSE06 at those structures), and two by over 75%. At the same structures, 31 r²SCAN barriers differed in VASP by 0.05 eV (root mean square; 6%). Against the RPA at the same structures, 36 barriers of defects with H were on average 12% lower in r²SCAN, and 7 to 8% in HSE06 and DD-PBE0, while HISS's scattered by 12%. For 24 of bare vacancies, the root mean square difference was 5% in HSE06 and DD-PBE0, 10% in r²SCAN and 14% in HISS. ", "lab_check": "We found no measurement of single hops in a film, or of H⁻'s, so only H⁺'s long-range diffusion was tested. For H⁺ in crystalline In₂O₃, HSE06's diffusivity at 450 °C was 6 times the measured one, within our bar of 30 times, but its activation energy was 44% (0.21 eV) too high, which misses our bar of 25%. In amorphous InGaZnO₄, HSE06's diffusivity (a geometric mean of eight cells) was off from four measured ones by a factor of 12 (from the logarithms' root mean square), within the bar of 30, being about 12 times too low at 100 °C and 19 times too high at 400. Its activation energy was 54% (0.44 eV) over the slope through those four, which misses the bar of 25%, and the other methods' were 46 to 68% over. The search was widened after the first comparison, in which HSE06 had a factor of 14 and 61%. The four are from one study, by way of a later paper's figure, of films rich in H whose ratio we took to be 1:1:1, and don't lie on one line: deuterium's slope up to 200 °C is 0.89 eV, and H's from 300 °C is 1.29. In crystalline ZnO, where we set no bar as measured slopes disagree, HSE06's diffusivity at 300 °C was about 85 times two measured ones, which traps may lower. Models of films' anneals and transistors' drift that were built on like calculations have missed their tests against measurements.", "cell": {"atoms": "In24 Zn48 O84", "side_Å": 12.53, "film's_density_g/cm³": 6.17}, "site": "cell 2, site 115, an O that was chosen at random, apart from its cell's others", "charges": [{"charge": "+1", "start": {"hydrogen_is": "a hydroxyl", "hydrogen": [{"nearest_O_Å": 1.02, "next_O_Å": 1.53, "between_those_O_Å": 2.55, "nearest_O's_metals": "Zn at 2.00 Å (4 O), In at 2.17 Å (6 O), In at 2.24 Å (6 O)", "Bader_charge_e": 0.61}]}, "search": "31 relaxations at neighbouring places, 50 NEBs and 55 saddles", "hops": [{"hop": "the proton moves to another O", "saddles_on_the_way": 1, "H_moves_Å": [2.13], "film's_change": {"furthest_move": "In by 1.22 Å", "move_over_0.5_Å": "1 In and 1 O", "bonds_broken": "4 In–O", "bonds_made": "2 In–O"}, "saddle": {"its_unstable_mode_moves_most": "H", "hydrogen": [{"nearest_O_Å": 1.165, "next_O_Å": 1.31, "between_those_O_Å": 2.47, "nearest_O's_metals": "In at 2.07 Å (5 O), In at 2.15 Å (6 O), Zn at 2.16 Å (4 O)", "Bader_charge_e": 0.61}], "imaginary_wavenumber_cm⁻¹": 796}, "end": {"hydrogen_is": "a hydroxyl", "hydrogen": [{"nearest_O_Å": 0.977, "next_O_Å": 1.95, "between_those_O_Å": 2.84, "nearest_O's_metals": "Zn at 2.02 Å (4 O), In at 2.23 Å (6 O), In at 2.39 Å (6 O)", "Bader_charge_e": 0.59}]}, "end_over_the_start_eV": {"r²SCAN": 0.42, "HSE06": 0.36, "DD-PBE0": 0.36, "HISS": 0.25, "HSE06, relaxed": 0.35}, "barrier's_range_across_methods": {"eV": 0.05, "percent_of_their_mean": 6}, "zero-point_change_eV": -0.07, "rates": {"100 °C": {"prefactor_THz": 53.0, "log10_of_the_rate_per_second": {"r²SCAN": 3.2, "HSE06": 3.5, "DD-PBE0": 3.5, "HISS": 3.8, "HSE06, relaxed": 3.6}, "range_in_decades": 0.6, "H's_rate_over_D's": 3.7}, "250 °C": {"prefactor_THz": 22.0, "log10_of_the_rate_per_second": {"r²SCAN": 5.8, "HSE06": 6.1, "DD-PBE0": 6.0, "HISS": 6.3, "HSE06, relaxed": 6.1}, "range_in_decades": 0.4, "H's_rate_over_D's": 2.5}, "400 °C": {"prefactor_THz": 15.0, "log10_of_the_rate_per_second": {"r²SCAN": 7.3, "HSE06": 7.5, "DD-PBE0": 7.5, "HISS": 7.7, "HSE06, relaxed": 7.5}, "range_in_decades": 0.3, "H's_rate_over_D's": 2.0}}}, {"hop": "the proton moves to another O", "saddles_on_the_way": 1, "at_the_highest": "H turns on its O", "H_moves_Å": [2.99], "film's_change": {"furthest_move": "O by 0.51 Å", "move_over_0.5_Å": "1 O"}, "saddle": {"its_unstable_mode_moves_most": "H", "hydrogen": [{"nearest_O_Å": 0.959, "next_O_Å": 2.42, "between_those_O_Å": 3.15, "nearest_O's_metals": "Zn at 1.89 Å (4 O), Zn at 1.94 Å (4 O)", "Bader_charge_e": 0.52}], "atoms_within_3.5_Å_of_the_moving_H_xyz": "H 0.00 0.00 0.00; O -0.65 0.14 -0.69; Zn 1.45 -0.23 1.48; Zn -2.28 0.41 0.34; Zn 0.23 0.43 -2.34; O 1.37 -1.90 0.59; O -0.32 2.29 1.26; O -1.92 -1.29 1.40; Zn 1.64 -1.88 -1.52; O 2.45 1.32 0.92; O 1.67 1.70 -1.71; In -0.71 -2.82 0.53; O -0.38 -2.54 -1.55; O 0.32 0.06 3.03; In 1.23 2.93 0.05; Zn -2.28 -2.00 -1.75", "imaginary_wavenumber_cm⁻¹": 455}, "end": {"hydrogen_is": "a hydroxyl", "hydrogen": [{"nearest_O_Å": 0.99, "next_O_Å": 1.68, "between_those_O_Å": 2.66, "nearest_O's_metals": "Zn at 1.96 Å (4 O), Zn at 2.00 Å (4 O), Zn at 2.08 Å (4 O)", "Bader_charge_e": 0.59}]}, "end_over_the_start_eV": {"r²SCAN": 0.29, "HSE06": 0.25, "DD-PBE0": 0.25, "HISS": 0.23, "HSE06, relaxed": 0.25}, "barrier's_range_across_methods": {"eV": 0.04, "percent_of_their_mean": 4}, "zero-point_change_eV": -0.01, "rates": {"100 °C": {"prefactor_THz": 23.0, "log10_of_the_rate_per_second": {"r²SCAN": -0.5, "HSE06": -0.6, "DD-PBE0": -0.5, "HISS": 0.0, "HSE06, relaxed": -0.6}, "range_in_decades": 0.6, "H's_rate_over_D's": 1.3}, "250 °C": {"prefactor_THz": 28.0, "log10_of_the_rate_per_second": {"r²SCAN": 3.6, "HSE06": 3.5, "DD-PBE0": 3.5, "HISS": 3.9, "HSE06, relaxed": 3.5}, "range_in_decades": 0.4, "H's_rate_over_D's": 1.2}, "400 °C": {"prefactor_THz": 32.0, "log10_of_the_rate_per_second": {"r²SCAN": 5.8, "HSE06": 5.8, "DD-PBE0": 5.8, "HISS": 6.1, "HSE06, relaxed": 5.8}, "range_in_decades": 0.3, "H's_rate_over_D's": 1.2}}}, {"hop": "the proton moves to another O", "saddles_on_the_way": 1, "at_the_highest": "H turns on its O", "H_moves_Å": [2.83], "film's_change": {"furthest_move": "In by 0.84 Å", "move_over_0.5_Å": "1 In and 1 O", "bonds_broken": "2 In–O", "bonds_made": "1 In–O"}, "saddle": {"its_unstable_mode_moves_most": "H", "hydrogen": [{"nearest_O_Å": 0.969, "next_O_Å": 2.01, "between_those_O_Å": 2.73, "nearest_O's_metals": "Zn at 2.05 Å (4 O), In at 2.25 Å (6 O), In at 2.27 Å (6 O)", "Bader_charge_e": 0.57}], "atoms_within_3.5_Å_of_the_moving_H_xyz": "H 0.00 0.00 0.00; O -0.84 0.30 -0.38; O 1.56 -0.88 -0.90; In 0.70 0.91 -1.90; O 0.83 0.51 2.02; In -1.38 -0.16 1.78; Zn 0.15 -2.35 -0.67; O -0.51 -2.07 1.23; In 2.37 -0.85 1.07; O 1.14 2.53 -0.63; Zn 1.76 2.09 1.19; Zn -2.57 1.31 -0.78; O -1.08 -2.07 -2.12; O -3.01 1.19 1.23", "imaginary_wavenumber_cm⁻¹": 537}, "end": {"hydrogen_is": "a hydroxyl", "hydrogen": [{"nearest_O_Å": 1.05, "next_O_Å": 1.46, "between_those_O_Å": 2.5, "nearest_O's_metals": "Zn at 1.95 Å (4 O), Zn at 2.03 Å (4 O), In at 2.24 Å (6 O)", "Bader_charge_e": 0.63}]}, "end_over_the_start_eV": {"r²SCAN": 0.74, "HSE06": 0.65, "DD-PBE0": 0.66, "HISS": 0.58}, "barrier's_range_across_methods": {"eV": 0.03, "percent_of_their_mean": 3}, "zero-point_change_eV": -0.02, "rates": {"100 °C": {"prefactor_THz": 78.0, "log10_of_the_rate_per_second": {"r²SCAN": -0.1, "HSE06": 0.0, "DD-PBE0": 0.0, "HISS": 0.4, "HSE06, relaxed": 0.0}, "range_in_decades": 0.5, "H's_rate_over_D's": 1.3}, "250 °C": {"prefactor_THz": 86.0, "log10_of_the_rate_per_second": {"r²SCAN": 4.0, "HSE06": 4.0, "DD-PBE0": 4.0, "HISS": 4.3, "HSE06, relaxed": 4.0}, "range_in_decades": 0.3, "H's_rate_over_D's": 1.2}, "400 °C": {"prefactor_THz": 95.0, "log10_of_the_rate_per_second": {"r²SCAN": 6.2, "HSE06": 6.3, "DD-PBE0": 6.3, "HISS": 6.5, "HSE06, relaxed": 6.3}, "range_in_decades": 0.3, "H's_rate_over_D's": 1.2}}, "notes": ["At the end, relaxing in HSE06 led to another structure, with a move of 0.6 Å, so that has no value."]}], "notes": ["It also shifts to and from a neighbouring place, over less than 0.2 eV and with too low a barrier back to count as a hop."]}, {"charge": "−1", "start": {"hydrogen_is": "H on metal", "hydrogen": [{"nearest_O_Å": 2.445, "its_metals": "Zn at 1.60 Å (3 O), In at 2.25 Å (4 O)", "Bader_charge_e": -0.44}]}, "search": "22 relaxations at neighbouring places, 15 NEBs and 14 saddles", "ionising": "It can give electrons to the conduction band, as it becomes a hydroxyl. In r²SCAN the lowest such way found has its top 0.62 eV over the start. That is only an upper bound, and has no rate, since the band lies well over its true edge at this k-point.", "hops": [{"hop": "H moves among the metals", "saddles_on_the_way": 2, "H_moves_Å": [4.07], "film's_change": {"furthest_move": "O by 1.57 Å", "move_over_0.5_Å": "4 O", "bonds_broken": "1 In–O and 2 Zn–O", "bonds_made": "1 In–O and 1 Zn–O"}, "saddle": {"its_unstable_mode_moves_most": "H", "hydrogen": [{"nearest_O_Å": 2.509, "its_metals": "Zn at 1.64 Å (3 O)", "Bader_charge_e": -0.44}], "atoms_within_3.5_Å_of_the_moving_H_xyz": "H 0.00 0.00 0.00; Zn 1.13 -0.70 0.96; Zn -0.43 1.65 1.60; Zn -0.39 -1.98 -1.35; O -0.18 -0.19 2.50; O -0.01 2.54 -0.18; In 0.79 1.39 -2.07; O 1.13 -2.38 -0.17; O 2.44 0.38 -1.14; O 0.10 -0.65 -2.66; In -1.69 -1.50 1.82; O -2.02 -2.16 -0.25; O -2.56 1.45 0.71; O 1.55 2.13 2.21; In -2.06 2.59 -0.95; In 2.73 -1.62 -1.34; O -1.22 1.77 -2.69", "imaginary_wavenumber_cm⁻¹": 31}, "end": {"hydrogen_is": "H on metal", "hydrogen": [{"nearest_O_Å": 2.44, "its_metals": "In at 1.80 Å (4 O)", "Bader_charge_e": -0.41}]}, "end_over_the_start_eV": {"r²SCAN": -0.08, "HSE06": -0.01, "DD-PBE0": -0.01, "HISS": 0.13}, "barrier's_range_across_methods": {"eV": 0.3, "percent_of_their_mean": 66}, "zero-point_change_eV": -0.06, "rates": {"100 °C": {"prefactor_THz": 8.1, "log10_of_the_rate_per_second": {"r²SCAN": 8.6, "HSE06": 7.0, "DD-PBE0": 7.0, "HISS": 4.6}, "range_in_decades": 4.0, "H's_rate_over_D's": 1.1}, "250 °C": {"prefactor_THz": 6.1, "log10_of_the_rate_per_second": {"r²SCAN": 9.7, "HSE06": 8.6, "DD-PBE0": 8.6, "HISS": 6.9}, "range_in_decades": 2.9, "H's_rate_over_D's": 1.1}, "400 °C": {"prefactor_THz": 5.3, "log10_of_the_rate_per_second": {"r²SCAN": 10.4, "HSE06": 9.5, "DD-PBE0": 9.4, "HISS": 8.1}, "range_in_decades": 2.2, "H's_rate_over_D's": 1.1}}, "notes": ["At the saddle, relaxing in HSE06 led to another structure, with a move of 0.7 Å, so that has no value.", "At the end, relaxing in HSE06 led to another structure, with a move of 0.5 Å, so that has no value."]}, {"hop": "H moves among the metals", "saddles_on_the_way": 1, "H_moves_Å": [3.44], "film's_change": {"furthest_move": "O by 1.47 Å", "move_over_0.5_Å": "5 O", "bonds_broken": "1 In–O and 2 Zn–O", "bonds_made": "2 In–O and 1 Zn–O"}, "saddle": {"its_unstable_mode_moves_most": "H", "hydrogen": [{"nearest_O_Å": 2.216, "its_metals": "Zn at 1.58 Å (3 O), In at 1.73 Å (5 O)", "Bader_charge_e": -0.39}], "atoms_within_3.5_Å_of_the_moving_H_xyz": "H 0.00 0.00 0.00; Zn -0.57 -1.40 -0.48; In 1.45 0.91 0.26; O -0.41 2.16 0.27; O -2.25 -0.59 0.10; O 1.19 -2.19 -0.20; Zn -2.21 1.35 -0.24; O 1.34 0.25 2.52; Zn -0.42 -0.49 2.84; O 0.52 0.12 -3.09; O 1.86 2.15 -1.50; Zn -0.07 2.77 -1.64; O 3.19 -0.15 -0.65; O -0.91 -2.55 -2.04; O -0.34 -2.47 2.31; O -1.91 1.94 -2.15", "imaginary_wavenumber_cm⁻¹": 442}, "end": {"hydrogen_is": "H on metal", "hydrogen": [{"nearest_O_Å": 2.344, "its_metals": "Zn at 1.60 Å (3 O)", "Bader_charge_e": -0.42}]}, "end_over_the_start_eV": {"r²SCAN": 0.34, "HSE06": 0.45, "DD-PBE0": 0.44, "HISS": 0.55}, "barrier's_range_across_methods": {"eV": 0.08, "percent_of_their_mean": 12}, "zero-point_change_eV": 0.07, "rates": {"100 °C": {"prefactor_THz": 0.11, "log10_of_the_rate_per_second": {"r²SCAN": 2.0, "HSE06": 2.0, "DD-PBE0": 1.9, "HISS": 3.0}, "range_in_decades": 1.1, "H's_rate_over_D's": 1.1}, "250 °C": {"prefactor_THz": 0.17, "log10_of_the_rate_per_second": {"r²SCAN": 4.8, "HSE06": 4.8, "DD-PBE0": 4.7, "HISS": 5.5}, "range_in_decades": 0.8, "H's_rate_over_D's": 1.2}, "400 °C": {"prefactor_THz": 0.21, "log10_of_the_rate_per_second": {"r²SCAN": 6.3, "HSE06": 6.3, "DD-PBE0": 6.3, "HISS": 6.9}, "range_in_decades": 0.6, "H's_rate_over_D's": 1.2}}, "notes": ["At the saddle, relaxing in HSE06 led to another structure, with a move of 0.6 Å, so that has no value.", "In HISS there is little or no barrier back, so the end wouldn't last."]}], "notes": ["At the start, relaxing in HSE06 led to another structure, with a move of 0.6 Å, so that has no value."]}], "note_on_the_runs": "A run of rough relaxations has up to four, with the time of all and the steps of the longest.", "run_times": ["rough r²SCAN relaxations of a search, in our DFT code, 15 runs (157 atoms): 135 to 2,511 s each on 4 vCPUs (AMD EPYC, Intel Xeon).", "rough r²SCAN bands, with their saddles and descents, in our DFT code, 35 runs (157 atoms): 68 to 2,198 s each on 8 vCPUs (AMD EPYC, Intel Xeon).", "rough r²SCAN bands, with their saddles and descents, in our DFT code, 30 runs (157 atoms): 155 to 4,577 s each on 4 vCPUs (AMD EPYC, Intel Xeon).", "r²SCAN saddle search and single point, in our DFT code, 6 runs (157 atoms): 178 to 427 s each on 8 vCPUs (AMD EPYC, Intel Xeon).", "single points in HSE06, DD-PBE0, HISS, with the search for lower states, in our DFT code, 10 runs (157 atoms): 37 to 50 s each on one H100.", "HSE06 saddle search and single point, in our DFT code, 5 runs (157 atoms): 27 to 55 s each on one H100.", "r²SCAN relaxation and single point, in our DFT code, 5 runs (157 atoms): 133 to 341 s each on 8 vCPUs (AMD EPYC, Intel Xeon).", "HSE06 relaxation and single point, in our DFT code, 5 runs (157 atoms): 24 to 29 s each on one H100.", "the whole cell's rough r²SCAN force constants, by finite differences, in our DFT code, 8 runs (157 atoms): 160 to 177 s each on one H100.", "single points in r²SCAN, HSE06, DD-PBE0, HISS, with the search for lower states, in our DFT code, 2 runs (157 atoms): 50 to 64 s each on one H100."]}